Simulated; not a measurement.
{"fragment": "PF2O", "formula": "POF2", "face": "Co(0001)", "about": "Part of a network of reactions for the thermal atomic layer deposition of Co on itself. The slab was cut from the crystal at rev-vdW-DF2's lattice (a = 2.478, c = 4.003 Å), and is 6.0 Å thick, with its lowest 50% of atoms held. It's a magnet in rev-vdW-DF2, with up to 1.7 μB on an atom, and the learned potentials that proposed its structures take no spin. In rev-vdW-DF2's tests of this slab with Cl, CO and an adatom, a finer k-mesh than the energies' moved an energy of adsorption by up to 0.02 eV (1.2%), a wider cell (where the site was the same) by 0.01 eV (0.7%), and more held layers by 0.02 eV (0.9%), where the percentages are of those energies' mean size. r²SCAN+rVV10 makes the clean slab a stronger magnet than rev-vdW-DF2 does (1.80 μB an atom against 1.67), and can stand apart on it: counted from CH₄ and H₂, it puts a C atom 0.67 eV higher, against at most 0.13 on the pure metals without spin.", "method": "Plane-wave PAW DFT. rev-vdW-DF2 made the structures and vibrations, from starts that learned potentials proposed, and r²SCAN+rVV10, optB88-vdW and RPBE are single points on those structures. optB88-vdW is close kin to rev-vdW-DF2, so their agreement shows little, and RPBE has no dispersion, so it binds large fragments too weakly. A star marks what is adsorbed. Each fragment is alone in its cell on a clean face, where a film that grows is crowded and rough. Energies are electronic, with no zero-point energy unless they say so. The slab is Co64, with its lowest 32 atoms held, in a cell of 0.85 nm² by 22.5 Å, with a dipole correction. Its k-mesh is 2×2 shifted for structures and 3×3 shifted for energies, which are extrapolated from a Gaussian smearing of 0.2 eV. Each energy had a search for lower electronic states. rev-vdW-DF2's also tested for a magnet, and the other methods have spin only where it found one. Free molecules and solids were relaxed in rev-vdW-DF2 too, in cells and meshes of their own, and each method has one cutoff for them and the slab. Atoms count as bonded within 1.22 times the sum of their covalent radii plus 0.1 Å, and hollows of different stacking aren't told apart. Wavenumbers are with the slab held still, so by the reduced mass the stretch of a bond to one of its atoms is too low, by up to about half where that atom is much the lighter.", "search": "The learned potential PET-MAD relaxed 112 starts, which were made by docking it at random sites. It then tried 64 changes to the lowest. Another learned potential relaxed 144 more starts. DFT relaxed 2 of the proposed structures.", "known_errors": ["Against 9 binding energies of H, O and small molecules on Ru, Rh and Ir, derived from measurements, the mean absolute error was 0.33 eV (29% of the mean size) in rev-vdW-DF2, 0.49 (43%) in r²SCAN+rVV10, 0.33 (29%) in optB88-vdW and 0.29 (25%) in RPBE. In rev-vdW-DF2, all of them were too strong. RPBE's error is mostly that of NH₃ and two alkanes, which it binds too weakly or not at all. In rev-vdW-DF2, 7 differences between them of over 0.2 eV (0.61 on average) were 25% off, and 100% had the right sign. So rev-vdW-DF2 missed our pass mark (0.2 eV and 25%, with differences under 50% off and 85% right in sign). Trends between faces are barely tested. No measured case had a halogen, a precursor or a large ligand, or was on Mo or a compound.", "A random 75 early fragments were searched again, about three times as hard and from another seed. In rev-vdW-DF2 that found a state over 0.1 eV lower (3% of a mean formation energy) in 6 of them, by at most 0.8 eV. The larger ones among them had had about 50 to 65 starts on PET-MAD, where later ones have 112."], "first_starts_that_became_something_else_on_PET-MAD": {"PFO* + F*": 10, "PF2* + O*": 3, "PO* + 2 F*": 1}, "formation_energy_eV": {"reaction": "H2O(g) + PH3(g) + 2 HF(g) → PF2O* + 3.5 H2(g)", "rev-vdW-DF2": -2.79, "r²SCAN+rVV10": -3.13, "optB88-vdW": -2.93, "RPBE": -1.57, "range": "1.56 eV, 60% of their mean size (0.34 eV without RPBE)", "signs": "agree"}, "in_rev-vdW-DF2": {"bonded": "O to 2 Co; P to 3 Co", "bonds_to_the_slab_Å": {"O1–Co(s)": [2.13, 2.13], "P2–Co(s)": [2.1, 2.74, 2.74]}, "own_bonds_Å": {"O1–P2": 1.57, "P2–F3": 1.59, "P2–F4": 1.59}, "bader_charge_e": -0.57, "bader_charges_e": {"O1": -1.34, "P2": 2.38, "F3": -0.8, "F4": -0.8}, "work_function_eV": {"clean": 5.21, "with_it": 5.56}, "d_band_centre_of_the_bonded_atoms_when_clean_eV": -1.39, "moment_of_the_cell_μB": {"clean": 106.89, "with_it": 106.27}, "largest_move_of_a_slab_atom_Å": 0.11, "wavenumbers_cm-1": "50 90 102 162 175 248 344 372 505 783 787 902", "structure_Å": "O1 0.00 0.00 1.79; P2 1.35 -0.78 1.98; F3 1.00 -1.95 3.00; F4 2.19 0.10 3.01; Co(s) -0.58 -1.11 0.06; Co(s) 0.67 1.05 0.06; Co(s) 2.02 -1.17 0.02"}, "run_times": ["a search for a fragment's poses with the learned potential PET-MAD (68 atoms): 916 s on 16 vCPUs (AMD EPYC).", "relaxations with a learned potential, and not DFT (68 atoms): 16 s on one shared H100.", "rev-vdW-DF2 relaxation of a slab, 3 runs (64 to 68 atoms): 82 to 245 s each on 16 vCPUs (AMD EPYC, Intel Xeon).", "rev-vdW-DF2 single point on a slab, with a search for lower electronic states, 3 runs (64 to 68 atoms): 138 to 305 s each on 16 vCPUs (Intel Xeon).", "r²SCAN+rVV10 single point on a slab, with a search for lower electronic states, 2 runs (64 to 68 atoms): 241 to 394 s each on 16 vCPUs (AMD EPYC).", "optB88-vdW single point on a slab, with a search for lower electronic states, 2 runs (64 to 68 atoms): 277 to 318 s each on 16 vCPUs (Intel Xeon).", "RPBE single point on a slab, with a search for lower electronic states, 2 runs (64 to 68 atoms): 124 to 544 s each on 16 vCPUs (AMD EPYC, Intel Xeon).", "rev-vdW-DF2 force constants of an adsorbate by finite differences in the DFT code (68 atoms): 545 s on 16 vCPUs (AMD EPYC)."]}